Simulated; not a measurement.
{"material": "amorphous Ta₇₀Y₁₇Ti₈Si₅ oxide", "family": "amorphous high-κ oxides", "design": {"base": "Ta", "second": "Y", "second_percent": 17, "third": "Si", "third_percent": 5, "fourth": "Ti", "fourth_percent": 8, "nitrogen": 0}, "nominal_atomic_percent": {"O": 69.37, "Si": 1.53, "Ta": 21.44, "Ti": 2.45, "Y": 5.21}, "method": "The learned potential PET-MAD-S 1.6 cooled 6 melts of about 98 atoms (starting temperature 3800 to 4500 K) at 84 to 99 K/ps, with its pressure corrected to DFT's, to 45% of their starting temperature, and then to 300 K in a few ps. r²SCAN+rVV10 then relaxed each glass's atoms and volume at 0 K. Springs kept the hot anions from pairing. So fast a quench leaves more disorder than a real glass has, and the composition may really crystallise or unmix. VASP then calculated the cells in r²SCAN+rVV10 at one k-point, without spin. A cell counts as relaxed if no force is over 0.15 eV/Å. A learned potential proposes how the ions follow a strain or a field, and directions in which it slides are pinned. That can leave one cell's modulus a fifth too high. The moduli are Voigt's averages, an upper bound. Neighbours are counted within 1.32 times the cation's usual distance to its three nearest anions, and their means are over the cations. The mean bond length averages each kind of bond's median. The formation energy is from the elements' crystals and molecules, whose runs had their own cutoff and k-meshes, with no correction. The electrons' responses are plain r²SCAN's. The spectrum is of independent electrons on a finer mesh, with the empty bands raised by HSE06's shift. Tauc's line is fitted where α is 30,000 to 200,000 per cm, and no gap is given where it ends well below the cells' lowest transitions. The index is at 633 nm, from ε∞ in a finite field, with that spectrum's dispersion.", "check_against_measurements": {"summary": "Against measurements on dense films and bulk glasses of oxides and oxynitrides, this method's mean error, and its root-mean-square error in a change, were: density 1% low and 5% (45 cases); Young's modulus 18% low and 21% (29 cases); index 1% high and 3% (34 cases); dielectric constant κ 3% low and 37% (76 cases); Tauc gap 13% low and 23% (31 cases, and 1 with no value). Over amorphous materials of all sorts, they were 1% high and 2% for 50 bond lengths, and 1% high and 13% for 53 coordination numbers. No formation energy or thermal conductivity was compared.", "properties": {"density": {"bar": "met", "least_change_taken_as_resolved": "12%"}, "Young's modulus": {"bar": "missed, with an error in a change of 21% (23% among films), against a bar of 11% and 64% for predicting no change", "least_change_taken_as_resolved": "26%"}, "refractive index": {"bar": "missed, with an error in a change of 4.1% among films, against a bar of 3.5% and 19% for predicting no change", "least_change_taken_as_resolved": "7%"}, "dielectric constant κ": {"bar": "missed, with an error in a change of 37% (45% among films), against a bar of 15% and 90% for predicting no change", "least_change_taken_as_resolved": "57%"}, "Tauc gap": {"bar": "missed, with an error in a change of 23%, against a bar of 9% and 39% for predicting no change", "least_change_taken_as_resolved": "26%"}, "mean bond length": {"bar": "missed, with an error in a change of 2.7% among films, against a bar of 2% and 22% for predicting no change", "least_change_taken_as_resolved": "4%"}, "mean coordination number": {"bar": "missed, with an error in a change of 13% (15% among films), against a bar of 10% and 69% for predicting no change", "least_change_taken_as_resolved": "17%"}}}, "density_g_per_cm3": {"mean": 6.91, "standard_error": 0.08, "cells": 6}, "youngs_modulus_gpa": {"mean": 95.316, "standard_error": 5.967, "cells": 6}, "refractive_index": {"mean": 2.058, "standard_error": 0.015, "cells": 4}, "static_dielectric_constant": {"mean": 17.186, "standard_error": 0.732, "cells": 4}, "tauc_gap_ev": {"mean": 4.635, "standard_error": 0.076, "cells": 4}, "mean_coordination": {"mean": 5.74, "standard_error": 0.059, "cells": 6}, "mean_bond_length_angstrom": {"mean": 2.02, "standard_error": 0.005, "cells": 6}, "formation_energy_ev_per_atom": {"mean": -3.178, "standard_error": 0.008, "cells": 6}, "reuss_lower_bound_on_youngs_modulus_gpa": 83.369, "neighbours": {"O": {"Si": {"number": 0.088, "median_distance_angstrom": 1.628}, "Ta": {"number": 1.761, "median_distance_angstrom": 1.965}, "Ti": {"number": 0.176, "median_distance_angstrom": 1.895}, "Y": {"number": 0.51, "median_distance_angstrom": 2.321}}, "Si": {"O": {"number": 4.0, "median_distance_angstrom": 1.628}}, "Ta": {"O": {"number": 5.685, "median_distance_angstrom": 1.965}}, "Ti": {"O": {"number": 5.143, "median_distance_angstrom": 1.895}}, "Y": {"O": {"number": 6.742, "median_distance_angstrom": 2.321}}}, "spectrum": {"note": "Near and below the gap it includes the defect states that so fast a quench leaves.", "photon_energy_ev": [3.6, 4.1, 4.6, 5.1, 5.6, 6.1, 6.6, 7.1, 7.6], "epsilon_2": [0.0, 0.0, 0.007, 0.43, 1.693, 3.245, 4.525, 5.139, 5.14]}, "notes_on_the_results": {"remarks": ["HSE06's highest filled and lowest empty levels at Γ, which may be a defect's, lie 4.69, 4.74, 4.70, 4.74 eV apart in the cells. It puts the six levels on each side of the gap 1.14 eV further apart, on average, than r²SCAN does.", "Tauc's line is fitted to the cells' mean r²SCAN spectrum of independent electrons, raised by that much, where α is 30,000 to 200,000 cm⁻¹. α first reaches 10,000 cm⁻¹ at 4.80 eV and 100,000 cm⁻¹ at 5.35 eV.", "The cells' own indices are 2.075, 2.079, 2.064, 2.013, and those cells' mean density is 6.821 g/cm³."]}, "run_times": ["melt and quench on the learned potential PET-MAD-S 1.6 (with VASP's single points, to correct its pressure), 6 runs (98 to 101 atoms): 6,809 to 7,382 s each on 4 vCPUs (AMD EPYC).", "r²SCAN+rVV10 relaxation in VASP, 6 runs (98 to 101 atoms): 504 to 2,562 s each on 16 vCPUs (AMD EPYC, Intel Xeon).", "r²SCAN response to a field in VASP, 4 runs (98 atoms): 1,586 to 3,509 s each on 16 vCPUs (AMD EPYC, Intel Xeon).", "r²SCAN+rVV10 force constants in VASP, 4 runs (98 atoms): 645 to 1,247 s each on 16 vCPUs (AMD EPYC).", "r²SCAN+rVV10 elastic constants in VASP, 6 runs (98 to 101 atoms): 1,203 to 1,482 s each on 16 vCPUs (AMD EPYC).", "HSE06 levels in VASP, 4 runs (98 atoms): 343 to 770 s each on 16 vCPUs (AMD EPYC).", "r²SCAN optical spectrum in VASP, 4 runs (98 atoms): 670 to 1,085 s each on 16 vCPUs (AMD EPYC, Intel Xeon)."]}